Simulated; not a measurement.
{"formula": "Ba5Ge3", "space_group": "P4/ncc", "property": "optical response and colour of a metal", "method": {"name": "r²SCAN", "program": "dft", "known_error": "In our tests on 21 metals, its reflectance near 633 nm missed the measured one by 4 percentage points in the median, but by 19 to 28 in copper, TiN and AuAl₂, and in an earlier test by 38 in VN."}, "notes": ["The spectrum is that of independent particles, without local fields or spin–orbit coupling. The free electrons' damping isn't calculated, but taken as 0.1 eV. The transitions between bands are smeared by 0.1 eV, and their lifetimes, which would smooth peaks and dips, are left out.", "A reflectance is a flat surface's at normal incidence, and the colour is that of its mirror reflection in daylight. They and ε are means over polarisations. The film is free-standing and has that mean ε, and the sunlight is AM1.5G. The sphere is far smaller than the wavelength, and a value for a range is a mean over photon energy.", "The lowest plasmon is taken as the first energy at which ε₁ rises through zero with an ε₂ under 2, or under 5 if that zero is sharp. The strongest peak of energy loss can lie far higher. Over 8 eV ε₁ often grazes zero, so the plasmon can be many eV wide, and another zero could have counted. Its energy hasn't been tested against measurement."], "structure": {"origin_choice": 2, "cell": {"a": 8.597, "c": 16.545}, "sites": [["Ba", "4c", 0.25, 0.25, 0.2126], ["Ba", "16g", 0.0505, 0.5843, 0.1111], ["Ge", "4c", 0.25, 0.25, 0.0068], ["Ge", "8f", 0.1425, 0.8575, 0.25]], "relaxed_in": "r²SCAN", "starting_structure": "a measured one from the Crystallography Open Database"}, "values": {"unscreened_plasma_energy_of_free_electrons_eV": 0.78, "least_unscreened_plasma_energy_over_polarisations_eV": 0.62, "polarisation_of_plasmon_and_onset": "across c", "lowest_plasmon_eV": 8.79, "interband_onset_eV": null, "reflectance_percent": {"450 nm": 43, "550 nm": 45, "633 nm": 43, "650 nm": 43}, "permittivity_at_633_nm": {"ε1": 8.4, "ε2": 15}, "interband_ε2": {"0.5 eV": 12, "0.75 eV": 9.9, "1 eV": 13, "1.25 eV": 12, "1.5 eV": 12, "2 eV": 15, "3 eV": 11, "5 eV": 5.2}, "colour_CIELAB": {"L*": 73, "a*": -1, "b*": 2, "C*": 2}, "sunlight_absorbed_by_an_opaque_piece_percent": 58, "daylight_through_a_10_nm_film_percent": 30, "width_of_hyperbolic_range_eV": 0.0, "absorption_of_a_small_sphere_in_water_um2_per_um3": {"400 to 700 nm": 16, "700 to 1350 nm": 4.5}, "mean_interband_ε2_from_800_to_2500_nm": 12}, "ground_state": {"method": "r²SCAN", "program": "dft", "energy_above_hull_meV_per_atom": 14, "magnetic_order": "none"}, "notes_on_the_results": {"notes": ["The DFT code found the electrons' ground state again for the spectrum, with its own PAW datasets, at the structure that an earlier build had relaxed. The spectrum's ε₁ includes, at each photon energy, the part from the empty bands above those that are summed, and from the atoms' cores where their datasets allow that.", "The free electrons' plasma energy is 0.78 eV (0.8 across c and 0.6 along c). The plasmon is given for light polarised across c, where the crystal conducts best. That polarisation's ε₁ first rises through zero at 0.14 eV, but with an ε₂ of 22 that is too damped to count as a plasmon. The lowest zero that is sharp, or has little loss, is the plasmon at 8.79 eV.", "Up to 8 eV, the mean ε₂ of the transitions between bands has local peaks of 14 at 1.0 eV and 16 at 2.1 eV. For light polarised across c, the ε₂ of the transitions between bands is already over 1 at 0.3 eV, the lowest energy that is looked at, so no onset is given. A clear window, in which it stays under 1 just above the plasmon, is looked for only where the plasmon lies under 5 eV.", "At 633 nm, depending on the polarisation, it reflects 43% across c and 45% along c, a contrast of 2 points.", "The absorption of a small sphere of it in water has no strong, clear peak between 0.5 and 5 eV, but rises to 96 μm² per μm³ by 5 eV. The sphere's plasmon needs ε₁ near −3.5 and a small ε₂.", "From 3.37 eV to 3.79 eV, ε₁ is negative for one polarisation and positive for another, and that is the widest of several such stretches. But to count as hyperbolic it has to be larger in size than ε₂ in both, and no such range is 0.05 eV wide. Within that stretch it comes nearest at 3.60 eV, where ε is 0.65 + 8.7i across c and −1.8 + 7.5i along c.", "ε₁ only grazes zero at the plasmon of 8.79 eV, so a small change in ε₁ would remove that crossing. At energies just above the plasmon it stays under 0.02, and it turns negative again at 8.89 eV. Its widest positive stretch after that is from 9.24 eV to the spectrum's end, at 17.13 eV."]}, "run_times": {"this_property": ["r²SCAN single point with independent-particle optics (32 atoms, 75 k-points, 420 empty bands, k·p interpolation between the k-points): 83 s on 16 vCPUs (Intel Xeon)."]}}